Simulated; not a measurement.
{"formula": "TlBi4F13", "space_group": "I-4", "property": "band gap", "method": {"name": "HSE06, without phonons or spin–orbit coupling, but for the values that name the coupling", "program": "dft", "known_error": "In our tests on ten halides of Tl or Pb, HSE06 without spin–orbit coupling missed the measured gap by 0.3 eV on average, either way."}, "notes": ["HSE06's band edges were sought on its k-mesh, at points where the ground state's bands lie at or near their edges, and where its own levels pointed to a narrower gap. So a place that symmetry doesn't fix is usually taken from those bands, and is only rough.", "The change that spin–orbit coupling makes to the gap is from HSE06 made self-consistent with it.", "In our tests on five halides of Tl or Pb, HSE06's gap with the coupling was 0.4 to 1.0 eV narrower than the measured one.", "Coordinates of k are in the reciprocal axes of the conventional cell."], "structure": {"cell": {"a": 9.178, "c": 6.382}, "sites": [["Tl", "2a", 0, 0, 0], ["Bi", "8g", 0.0513, 0.3023, 0.5053], ["F", "2c", 0, 0.5, 0.25], ["F", "8g", 0.0616, 0.3591, 0.8917], ["F", "8g", 0.0896, 0.8555, 0.6619], ["F", "8g", 0.1187, 0.7599, 0.2797]], "relaxed_in": "r²SCAN", "starting_structure": "a guess, made by putting other elements into another crystal's structure, and relaxing or resizing it with learned potentials"}, "values": {"band_gap_eV": 5.54, "gap_type": "indirect", "valence_top_at": "Γ", "conduction_bottom_at": "near k = (0.15, 0.01, 0.55)", "least_direct_gap_eV": 5.59, "least_direct_gap_at": "zone-boundary point k = (0.5, 0, 0.5)", "band_gap_with_spin_orbit_eV": 4.69, "least_direct_gap_with_spin_orbit_eV": 4.76}, "ground_state": {"method": "r²SCAN", "program": "dft", "energy_above_hull_meV_per_atom": 0, "band_gap_eV": 4.9, "band_gap_with_spin_orbit_eV": 4.03, "magnetic_order": "none"}, "run_times": {"this_property": ["HSE06 single point with band energies, 2 runs (18 atoms, 3×3×3 k-mesh): 37 s (bands at 5 k-points) and 40 s (bands at 3 k-points) on 16 vCPUs (Intel Xeon).", "HSE06+SOC single point with band energies (18 atoms, 3×3×3 k-mesh, bands at 3 k-points): 2.4 min on 32 vCPUs (Intel Xeon).", "Together these used 98 vCPU-minutes."]}}